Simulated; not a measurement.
{"formula": "CuRhF6", "space_group": "P-31c", "property": "band gap and magnetic moments under pressure", "method": {"name": "r²SCAN, from cells of slightly less and more volume with the shape and atoms relaxed, at 0 K", "program": "dft", "known_error": "In our tests of r²SCAN on nine mostly stiff crystals without moments, the gap's dE/d ln V was on average 1.0 eV from the measured one and its dE/dP 7 meV per GPa, though a soft crystal's error per GPa can be many times that, and those tests say nothing of a magnet's slopes."}, "notes": ["The remaining notes are on the crystal's structure and ground state.", "r²SCAN can choose the wrong magnetic order, or give one to a crystal that really has none."], "caution": "The crystal's structure or ground state is in some doubt; see the notes after the results.", "values": {"gap_slope_with_pressure_meV_per_GPa": 14.7, "gap_slope_with_log_volume_eV": -1.06, "least_direct_gap_slope_with_log_volume_eV": -1.19, "log_moment_slope_with_log_volume": 0.02, "hydrostatic_bulk_modulus_GPa": 72.1}, "structure": {"cell": {"a": 4.794, "c": 9.015}, "sites": [["Cu", "2c", "1/3", "2/3", 0.25], ["Rh", "2b", 0, 0, 0], ["F", "12i", 0.0075, 0.3353, 0.1245]], "relaxed_in": "r²SCAN", "starting_structure": "a calculated one from the Alexandria database"}, "ground_state": {"method": "r²SCAN", "program": "dft", "energy_above_hull_meV_per_atom": 9, "band_gap_eV": 0.28, "magnetic_order": "ferromagnetic"}, "notes_on_the_results": {"notes": ["With 1% less and more volume (steps of 0.01 in ln V), and the shape and atoms relaxed, in the same magnetic order, the pressure changes by +0.74 and −0.70 GPa, which is a bulk modulus of 72.1 GPa. Each 1% of volume changes a by 0.42% and c by 0.16%.", "The r²SCAN gap changes by +11 meV when squeezed and by −11 meV when stretched, so dE/d ln V is −1.06 eV and dE/dP is 14.7 meV per GPa.", "The least direct gap changes by +12 meV when squeezed and by −12 meV when stretched, so its dE/d ln V is −1.19 eV and its dE/dP is 16.5 meV per GPa.", "The integral of the spin density's size, which is 0.27 μB per atom, changes by −0.02% when squeezed and by +0.02% when stretched, so d ln m/d ln V is 0.02. The net moment doesn't change.", "The remaining notes are on the crystal's structure and ground state.", "The crystal lies 9 meV per atom above another structure of this formula, one from OQMD in space group R-3.", "Without a U, the gap in r²SCAN of a compound with moments on an open d shell can be several times too narrow.", "The ground state leaves out spin–orbit coupling, which is strong on Rh, and can change or remove the moments, and with them the order and any gap."]}, "run_times": {"this_property": ["r²SCAN relaxation in a fixed cell, 5 runs (16 atoms, 256 k-points, spin-polarised): from 8 s (1 step) to 22 s (4 steps) on 16 vCPUs (AMD EPYC), summing to 80 s.", "r²SCAN single point with band energies, 3 runs (16 atoms, 256 k-points, bands at 101 k-points, spin-polarised): 16 to 17 s each on 16 vCPUs (AMD EPYC), summing to 49 s.", "Together these used 34 vCPU-minutes."]}}